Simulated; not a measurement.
{"formula": "Sr3Fe2O5Cl2", "space_group": "I4/mmm", "property": "Bader charges", "method": {"name": "r²SCAN+U (U = 2.5 eV on Fe), with Bader's analysis of the density", "program": "our DFT code", "known_error": "In our tests on over 100 crystals, our DFT code's and VASP's mean charges of an element differed by 0.01 e in the median, and by about 0.3 e at most, in perchlorates, where our DFT code's match a calculation with all the electrons."}, "notes": ["A Bader charge is not an oxidation state: in a salt it's usually smaller, and in an alloy it also counts how the atoms share the space.", "Our own script averages the atoms' charges, and gives any maximum of the density on a bond between two like atoms of a non-metal or metalloid to those atoms.", "The remaining notes are on the crystal's structure and ground state.", "In our tests on oxides, the gap in r²SCAN with a U missed measured ones by 0.5 eV on average, and was about as often too wide as too narrow.", "r²SCAN+U can choose the wrong magnetic order, or give one to a crystal that really has none."], "values": {"mean_charges_e": {"Sr": 1.61, "Fe": 1.83, "O": -1.37, "Cl": -0.82}, "mean_basin_volumes_Å3": {"Sr": 16.4, "Fe": 8.0, "O": 13.2, "Cl": 27.7}}, "structure": {"cell": {"a": 3.953, "c": 23.923}, "sites": [["Sr", "2a", 0, 0, 0], ["Sr", "4e", 0, 0, 0.1559], ["Fe", "4e", 0, 0, 0.4215], ["O", "2b", 0, 0, 0.5], ["O", "8g", 0, 0.5, 0.0894], ["Cl", "4e", 0, 0, 0.2959]], "relaxed_in": "r²SCAN+U (U = 2.5 eV on Fe)", "starting_structure": "a measured one from the Crystallography Open Database"}, "ground_state": {"method": "r²SCAN+U", "program": "our DFT code", "energy_above_hull_meV_per_atom": 0, "magnetic_order": "antiferromagnetic"}, "run_times": {"this_property": ["Our DFT code, r²SCAN+U single point with Bader charges (24 atoms, 100 k-points, spin-polarised): 40 s on 16 vCPUs (AMD EPYC)."]}}